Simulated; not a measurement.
{"formula": "La2FeCoSi2", "space_group": "P-4m2", "property": "optical response and colour of a metal", "method": {"name": "r²SCAN", "program": "dft", "known_error": "In our tests on 21 metals, its reflectance near 633 nm missed the measured one by 4 percentage points in the median, but by 19 to 28 in copper, TiN and AuAl₂, and in an earlier test by 38 in VN."}, "notes": ["The spectrum is that of independent particles, without local fields or spin–orbit coupling. The free electrons' damping isn't calculated, but taken as 0.1 eV. The transitions between bands are smeared by 0.1 eV, and their lifetimes, which would smooth peaks and dips, are left out.", "A reflectance is a flat surface's at normal incidence, and the colour is that of its mirror reflection in daylight. They and ε are means over polarisations. The film is free-standing and has that mean ε, and the sunlight is AM1.5G. The sphere is far smaller than the wavelength, and a value for a range is a mean over photon energy. The dip is the lowest clear local minimum from 390 to 750 nm, and its place is only rough.", "These are the figures of the magnetic order that is given, and can change much with that order. The plasma energy and colour can be far off if the moments are false. r²SCAN misplaces the f levels of La, so the transitions from or to them are unreliable.", "The lowest plasmon is taken as the first energy at which ε₁ rises through zero with an ε₂ under 2, or under 5 if that zero is sharp. The strongest peak of energy loss can lie far higher. Over 8 eV ε₁ often grazes zero, so the plasmon can be many eV wide, and another zero could have counted. Its energy hasn't been tested against measurement.", "The remaining notes are on the crystal's structure and ground state.", "r²SCAN puts the magnetic metals Cr, Fe and Co too low in energy beside many of their compounds, so one that has been made can seem unstable, most of all where that element is among its competing phases.", "r²SCAN can give a metal moments that are too large, or that the real one lacks, and can choose the wrong order."], "structure": {"cell": {"a": 4.076, "c": 7.288}, "sites": [["La", "2g", 0, 0.5, 0.3077], ["Fe", "1a", 0, 0, 0], ["Co", "1b", 0.5, 0.5, 0], ["Si", "2g", 0, 0.5, 0.8418]], "relaxed_in": "r²SCAN", "starting_structure": "a calculated one from the Open Quantum Materials Database"}, "values": {"unscreened_plasma_energy_of_free_electrons_eV": 2.35, "least_unscreened_plasma_energy_over_polarisations_eV": 2.26, "polarisation_of_plasmon_and_onset": "none, as they are those of the mean ε", "lowest_plasmon_eV": 14.66, "interband_onset_eV": null, "reflectance_percent": {"450 nm": 44, "550 nm": 39, "633 nm": 48, "650 nm": 49}, "permittivity_at_633_nm": {"ε1": 0.45, "ε2": 15}, "dip_in_reflectance": {"wavelength_nm": 540, "reflectance_percent": 38}, "interband_ε2": {"0.5 eV": 20, "0.75 eV": 29, "1 eV": 35, "1.25 eV": 29, "1.5 eV": 23, "2 eV": 14, "3 eV": 14, "5 eV": 8.5}, "colour_CIELAB": {"L*": 71, "a*": 8, "b*": -2, "C*": 8}, "sunlight_absorbed_by_an_opaque_piece_percent": 49, "daylight_through_a_10_nm_film_percent": 35, "width_of_hyperbolic_range_eV": 0.0, "absorption_of_a_small_sphere_in_water_um2_per_um3": {"400 to 700 nm": 15, "700 to 1350 nm": 5.5}, "mean_interband_ε2_from_800_to_2500_nm": 29}, "ground_state": {"method": "r²SCAN", "program": "dft", "energy_above_hull_meV_per_atom": 59, "magnetic_order": "ferrimagnetic", "kind_of_order_is_decided_in_this_method": false}, "notes_on_the_results": {"notes": ["The free electrons' plasma energy is 2.35 eV (2.4 across c and 2.3 along c). The mean ε₁ first rises through zero at 0.48 eV, but with an ε₂ of 27 that is too damped to count as a plasmon. The lowest zero that is sharp, or has little loss, is the plasmon at 14.66 eV.", "Up to 8 eV, the mean ε₂ of the transitions between bands has local peaks of 36 at 1.0 eV and 15 at 2.9 eV. It is already over 1 at 0.3 eV, the lowest energy that is looked at, so no onset is given. A clear window, in which it stays under 1 just above the plasmon, is looked for only where the plasmon lies under 5 eV.", "At 633 nm, depending on the polarisation, it reflects 50% across c and 45% along c, a contrast of 6 points by the unrounded values.", "Between 0.5 and 5 eV, a small sphere of it in water absorbs with its most prominent peak at 2.16 eV, where its cross-section for each volume is 16 μm² per μm³ and ε is 0.95 + 13i for the polarisation that absorbs most. By 5 eV that cross-section has risen further, to 53. The sphere's plasmon needs ε₁ near −3.5 and a small ε₂.", "From 3.23 eV to 3.77 eV, ε₁ is negative for one polarisation and positive for another, and that is the widest of several such stretches. But to count as hyperbolic it has to be larger in size than ε₂ in both, and no such range is 0.05 eV wide. Within that stretch it comes nearest at 3.52 eV, where ε is −1.9 + 11i across c and 4.4 + 9.9i along c."]}, "run_times": {"this_property": ["r²SCAN single point with independent-particle optics (6 atoms, 720 k-points, 70 empty bands, k·p interpolation between the k-points, spin-polarised): 22 min on 4 vCPUs (AMD EPYC)."]}}